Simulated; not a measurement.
{"formula": "W5Mo3", "space_group": "P4/mmm", "property": "Bader charges", "method": {"name": "r²SCAN, with Bader's analysis of the density", "program": "our DFT code", "known_error": "In our tests on over 100 crystals, our DFT code's and VASP's mean charges of an element differed by 0.01 e in the median, and by about 0.3 e at most, in perchlorates, where our DFT code's match a calculation with all the electrons."}, "notes": ["A Bader charge is not an oxidation state: in a salt it's usually smaller, and in an alloy it also counts how the atoms share the space.", "Our own script averages the atoms' charges, and gives any maximum of the density on a bond between two like atoms of a non-metal or metalloid to those atoms.", "Electrons between the atoms, as in an electride, count as an atom's unless the density has a maximum there.", "The values leave out spin–orbit coupling."], "values": {"mean_charges_e": {"W": -0.05, "Mo": 0.08}, "mean_basin_volumes_Å3": {"W": 16.3, "Mo": 15.0}}, "structure": {"cell": {"a": 3.161, "c": 12.655}, "sites": [["W", "1a", 0, 0, 0], ["W", "2g", 0, 0, 0.2499], ["W", "2h", 0.5, 0.5, 0.3751], ["Mo", "1b", 0, 0, 0.5], ["Mo", "2h", 0.5, 0.5, 0.1247]], "relaxed_in": "r²SCAN", "starting_structure": "a calculated one from the Alexandria database"}, "ground_state": {"method": "r²SCAN", "program": "our DFT code", "energy_above_hull_meV_per_atom": 4, "magnetic_order": "none"}, "run_times": {"this_property": ["Our DFT code, r²SCAN single point with Bader charges (8 atoms, 676 k-points): 38 s on 4 vCPUs (AMD EPYC)."]}}